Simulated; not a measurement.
{"formula": "V2Se3", "space_group": "P1", "property": "Bader charges", "method": {"name": "r²SCAN, with Bader's analysis of the density", "program": "our DFT code", "known_error": "In our tests on over 100 crystals, our DFT code's and VASP's mean charges of an element differed by 0.01 e in the median, and by about 0.3 e at most, in perchlorates, where our DFT code's match a calculation with all the electrons."}, "notes": ["Sites are numbered by element in the order of the structure's list, and are given only where an element's atoms differ by 0.05 e or more.", "A Bader charge is not an oxidation state: in a salt it's usually smaller, and in an alloy it also counts how the atoms share the space.", "Our own script averages the atoms' charges, and gives any maximum of the density on a bond between two like atoms of a non-metal or metalloid to those atoms.", "The remaining notes are on the crystal's structure and ground state.", "r²SCAN can choose the wrong magnetic order, or give one to a crystal that really has none."], "caution": "The crystal's structure or ground state is in some doubt; see the notes after the results.", "structure": {"cell": {"a": 6.265, "b": 6.244, "c": 6.585, "alpha": 99.57, "beta": 102.77, "gamma": 118.08}, "sites": [["V", "1a", 0, 0, 0], ["V", "1a", 0.1214, 0.8119, 0.5112], ["V", "1a", 0.2785, 0.6845, -0.0305], ["V", "1a", 0.5907, 0.2933, 0.0326], ["Se", "1a", 0.0554, 0.4278, 0.2136], ["Se", "1a", 0.2114, 0.2447, 0.7599], ["Se", "1a", 0.392, 0.0734, 0.2671], ["Se", "1a", 0.5509, 0.9291, 0.7657], ["Se", "1a", 0.7265, 0.7437, 0.2139], ["Se", "1a", 0.864, 0.5864, 0.7277]], "relaxed_in": "r²SCAN", "starting_structure": "a calculated one from the Alexandria database"}, "values": {"mean_charges_e": {"V": 1.37, "Se": -0.91}, "charges_of_unlike_sites_e": {"Se1": -0.95, "Se2": -0.92, "Se3": -0.91, "Se4": -0.91, "Se5": -0.94, "Se6": -0.86}, "mean_basin_volumes_Å3": {"V": 10.8, "Se": 27.9}}, "ground_state": {"method": "r²SCAN", "program": "our DFT code", "energy_above_hull_meV_per_atom": 78, "magnetic_order": "ferromagnetic"}, "repeats": [{"of": "Bader's analysis", "report": ["The program critic2 divided VASP's r²SCAN density of our DFT code's structure among the atoms by Bader's method.", "Bader charges, in e, as each element's mean: V +1.35 and Se −0.90.", "Where an element's atoms differ, their charges by site are: Se1 −0.94, Se2 −0.91, Se3 −0.89, Se4 −0.90, Se5 −0.93 and Se6 −0.85."]}], "notes_on_the_results": {"notes": ["The remaining notes are on the crystal's structure and ground state.", "The crystal's relaxation moved far from the starting structure.", "Another structure of this formula, one built by analogy in space group P-1, lies 74 meV per atom below the crystal.", "Without a U, the gap in r²SCAN of a compound with moments on an open d shell can be several times too narrow."]}, "run_times": {"this_property": ["Our DFT code, r²SCAN single point with Bader charges (10 atoms, 210 k-points, spin-polarised): 1.8 min on 16 vCPUs (AMD EPYC)."]}}